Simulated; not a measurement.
{"formula": "Ti5MnFe4", "space_group": "P4/mmm", "property": "orbital make-up of the electronic states", "method": {"name": "r²SCAN, with Löwdin's projections of the states", "program": "our DFT code", "known_error": "In our tests on 61 crystals, our DFT code and VASP agreed within 0.05 eV on a centre and 1 point on a share nine times in ten, but another choice of orbitals often changes a share by 10 to 60% of itself, and typically moves a centre by 0.1 eV, or by 0.3 for an early metal's d and 0.7 for a metal's p."}, "notes": ["Our DFT code projects the states on free atoms' orbitals, made orthogonal by Löwdin's method, and our own script averages over energy, so counts and shares are approximate.", "A shell's centre is the mean energy of the middle 80% of its filled states, over all its element's atoms, and its marks are the means around their 10% and 90% points. Its count includes its share of the bonds, so a formally empty shell has one too.", "Energies are from the Fermi level, and states are counted down to −12 eV, or −17 for Ti 3d. A shell may have gaps between its marks, so its centre is a mean and needn't be a level. Weight in a distant band can pull a mark far out, and the centre too.", "Densities of states are of both spins, and are converged to about 5%, except beside narrow peaks and in dips. Those at the Fermi level are averaged over about 0.1 eV, so beside a steep edge they take in its tail.", "The rest of the states lies in shells that aren't named, such as most elements' outer s, or in no orbital, as between the atoms. Most metals' empty p shells aren't projected on, so their neighbours' counts and shares take in part of that weight.", "The remaining notes are on the crystal's structure and ground state.", "r²SCAN puts the magnetic metals Cr, Fe and Co too low in energy beside many of their compounds, so one that has been made can seem unstable, most of all where that element is among its competing phases.", "r²SCAN can give a metal moments that are too large, or that the real one lacks, and can choose the wrong order."], "caution": "The crystal's structure or ground state is in some doubt; see the notes after the results.", "structure": {"cell": {"a": 2.942, "c": 14.763}, "sites": [["Ti", "1a", 0, 0, 0], ["Ti", "2g", 0, 0, 0.1996], ["Ti", "2g", 0, 0, 0.3992], ["Mn", "1d", 0.5, 0.5, 0.5], ["Fe", "2h", 0.5, 0.5, 0.099], ["Fe", "2h", 0.5, 0.5, 0.297]], "relaxed_in": "r²SCAN", "starting_structure": "a calculated one from the Open Quantum Materials Database"}, "values": {"filled_shells": {"Ti 3d": {"electrons_per_atom": 2.9, "centre_eV": -2.17, "lower_mark_eV": -3.7, "upper_mark_eV": -0.9}, "Mn 3d": {"electrons_per_atom": 6.0, "centre_eV": -1.61, "lower_mark_eV": -3.0, "upper_mark_eV": -0.5}, "Fe 3d": {"electrons_per_atom": 7.0, "centre_eV": -1.87, "lower_mark_eV": -3.2, "upper_mark_eV": -0.9}}, "states_at_the_fermi_level_per_eV_per_atom": 0.32, "mean_states_per_eV_per_atom_in_ranges_from_the_fermi_level": {"−1.5 to 0 eV": 1.3, "−0.3 to 0 eV": 0.36, "0 to 0.3 eV": 0.31, "0 to 1.5 eV": 1.02}, "shares_at_the_fermi_level_percent": {"Mn 3d": 28, "Ti 3d": 27, "Fe 3d": 23, "the rest": 21}, "states_at_the_fermi_level_per_eV_per_atom_of_its_element": {"Ti 3d": 0.18, "Mn 3d": 0.91, "Fe 3d": 0.19}}, "ground_state": {"method": "r²SCAN", "program": "our DFT code", "energy_above_hull_meV_per_atom": 7, "magnetic_order": "ferromagnetic", "kind_of_order_is_decided_in_this_method": false}, "notes_on_the_results": {"notes": ["Within 1.5 eV of the Fermi level the density of states, per eV and atom and averaged over about 0.1 eV, is highest (2.69) at −1.30 eV. It stays above half of that from −2.33 to −0.78 eV, which reaches beyond those 1.5 eV. Within 1.5 eV of the Fermi level it is lowest (0.21) at +0.40 eV.", "The remaining notes are on the crystal's structure and ground state.", "The magnetic order is undecided, since the lowest states are too close to rank with confidence."]}, "run_times": {"this_property": ["Our DFT code, r²SCAN single point with density of states, 2 runs (10 atoms, 2,420-point k-mesh for the density of states, spin-polarised): 52 s (432 k-points) and 1.8 min (1,296 k-points) on 16 vCPUs (AMD EPYC)."]}}